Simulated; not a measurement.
{"formula": "HfPd3Zn2", "space_group": "P-3m1", "property": "relaxed structure and formation energy", "method": {"name": "r²SCAN", "program": "dft", "known_error": "On alloys and other crystals with few anions or none in our tests, it missed measured formation enthalpies by 0.05 eV per atom and volumes by 1.5% on average. Its competing phases and elements may have used any of our builds. Put on one zero, their energies agreed within 0.13 meV per atom in nine of ten, but about one magnetic run in fifty ended in another state."}, "notes": ["A learned potential took the relaxation's first steps, and DFT finished it. No distortion of lower symmetry was looked for, except any that an order of spins or orbitals brings, so the crystal may be unstable against one.", "The values with spin–orbit coupling rest on a further run, with no atom moved. All the others leave it out.", "The hull is built from a list of measured and predicted phases of these elements, in the same method. Most of those were relaxed by a learned potential and then loosely by DFT, which in a few left the potential's cell as it was.", "In our tests the cohesive energies of 22 transition metals missed by 0.4 eV per atom on average, and a compound carries its elements' errors in proportion.", "The states at the Fermi level are averaged over about 0.1 eV.", "A label such as Pd1 counts that element's sites, in the structure's order.", "The formation energy is relative to hcp Hf, fcc Pd (ferromagnetic in r²SCAN, unlike the real metal; the moments lower that metal by about 10 meV per Pd atom) and hcp Zn.", "Our list of phases has no other structure of this formula, so none was compared."], "structure": {"cell": {"a": 4.425, "c": 10.865}, "sites": [["Hf", "2d", "1/3", "2/3", 0.1734], ["Pd", "2c", 0, 0, 0.2648], ["Pd", "2d", "1/3", "2/3", 0.4217], ["Pd", "2d", "1/3", "2/3", 0.9181], ["Zn", "1a", 0, 0, 0], ["Zn", "1b", 0, 0, 0.5], ["Zn", "2d", "1/3", "2/3", 0.6648]], "relaxed_in": "r²SCAN", "before_relaxation": {"source": "a calculated one from the Alexandria database", "space_group": "P-3m1", "cell": {"a": 4.461, "c": 10.984}, "sites": [["Hf", "2d", "1/3", "2/3", 0.1734], ["Pd", "2c", 0, 0, 0.2632], ["Pd", "2d", "1/3", "2/3", 0.4201], ["Pd", "2d", "1/3", "2/3", 0.918], ["Zn", "1a", 0, 0, 0], ["Zn", "1b", 0, 0, 0.5], ["Zn", "2d", "1/3", "2/3", 0.6645]]}}, "values": {"formation_energy_eV_per_atom": -0.634, "energy_above_hull_meV_per_atom": 31, "cohesive_energy_eV_per_atom": 4.24, "band_gap_eV": 0.0, "states_at_fermi_level_per_eV_per_atom": 0.46, "unenhanced_sommerfeld_coefficient_mJ_per_K2_per_mol_of_atoms": 1.07, "density_g_per_cm3": 11.33, "volume_Å3_per_atom": 15.36, "magnetic_order": "none", "formation_energy_with_spin_orbit_eV_per_atom": -0.634, "band_gap_with_spin_orbit_eV": 0.0, "states_at_fermi_level_with_spin_orbit_per_eV_per_atom": 0.45, "dimensions_of_bonding": 3, "is_polar": false, "nearest_neighbours_Å": {"Pd–Zn": 2.56, "Hf–Pd": 2.7}, "neighbours": {"Hf": "8 Pd (1 at 2.70, 6 at 2.74 and 1 at 2.77 Å) and 6 Zn (3 at 3.10 and 3 at 3.17 Å)", "Pd1": "5 Zn (1 at 2.56, 3 at 2.67 and 1 at 2.88 Å), 3 Hf at 2.74 Å and 3 Pd at 3.07 Å", "Pd2": "7 Zn (1 at 2.64, 3 at 2.69 and 3 at 2.72 Å), 1 Hf at 2.70 Å and 6 Pd at 3.07 Å", "Pd3": "4 Zn (3 at 2.71 and 1 at 2.75 Å), 4 Hf (3 at 2.74 and 1 at 2.77 Å) and 3 Pd at 3.11 Å", "Zn1": "8 Pd (6 at 2.71 and 2 at 2.88 Å) and 6 Hf at 3.17 Å", "Zn2": "8 Pd (2 at 2.56 and 6 at 2.69 Å) and 6 Zn at 3.12 Å", "Zn3": "8 Pd at 2.64 to 2.75 Å, 3 Hf at 3.10 Å and 3 Zn at 3.12 Å"}, "lowest_mixture_of_other_formulas": [{"formula": "HfPd2Zn", "space_group": "Pmmn", "share_of_atoms": 0.667, "formation_energy_eV_per_atom": -0.699, "structure_is_from": "OQMD"}, {"formula": "PdZn", "space_group": "P4/mmm", "share_of_atoms": 0.333, "formation_energy_eV_per_atom": -0.596, "structure_is_from": "the Materials Project"}], "energy_above_that_mixture_meV_per_atom": 31}, "notes_on_the_results": {"notes": ["No lower state came from starting with parallel or opposed spins."]}, "run_times": {"relaxation_and_ground_state": ["The learned potential PET-MAD, first guess at the structure, which DFT may not use (12 atoms): 16 s on 4 vCPUs (AMD EPYC).", "r²SCAN single point, 8 runs (12 atoms): from 12 s (243 k-points, light settings) to 41 s (243 k-points, spin-polarised, light settings) on 4 vCPUs (Intel Xeon), summing to 3.0 min.", "r²SCAN single point, 4 runs (24 atoms, 128 k-points, spin-polarised, light settings): 22 to 86 s each on 16 vCPUs (Intel Xeon), summing to 3.0 min.", "r²SCAN relaxation (12 atoms, 243 k-points, 5 steps): 5 s on 16 vCPUs (AMD EPYC).", "r²SCAN single point with band energies (12 atoms, 243 k-points, bands at 139 k-points): 18 s on 16 vCPUs (Intel Xeon).", "r²SCAN single point with density of states (12 atoms, 144 k-points, 1,152-point k-mesh for the density of states): 7 s on 16 vCPUs (AMD EPYC).", "r²SCAN+SOC single point with density of states (12 atoms, 144 k-points, 1,152-point k-mesh for the density of states): 22 s on 16 vCPUs (AMD EPYC).", "Together these used 75 vCPU-minutes."]}}